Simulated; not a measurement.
{"formula": "BaIn2P2", "space_group": "P2_1/m", "property": "orbital make-up of the electronic states", "method": {"name": "r²SCAN+rVV10, with Löwdin's projections of the states", "program": "our DFT code", "known_error": "In our tests on 61 crystals, our DFT code and VASP agreed within 0.05 eV on a centre and 1 point on a share nine times in ten, but another choice of orbitals often changes a share by 10 to 60% of itself, and typically moves a centre by 0.1 eV, or by 0.3 for an early metal's d and 0.7 for a metal's p."}, "notes": ["Our DFT code projects the states on free atoms' orbitals, made orthogonal by Löwdin's method, and our own script averages over energy, so counts and shares are approximate.", "A shell's centre is the mean energy of the middle 80% of its filled states, over all its element's atoms, and its marks are the means around their 10% and 90% points. Its count includes its share of the bonds, so a formally empty shell has one too.", "Energies are from the valence-band top, and states are counted down to −17 eV. A shell may have gaps between its marks, so its centre is a mean and needn't be a level. Weight in a distant band can pull a mark far out, and the centre too.", "The shares of the highest filled and the lowest empty state are means over any states that are degenerate with them. Those within 0.3 eV can differ, since a flatter band nearby can outweigh that state.", "The rest of the states lies in shells that aren't named, such as most elements' outer s, or in no orbital, as between the atoms. Most metals' empty p shells aren't projected on, so their neighbours' counts and shares take in part of that weight.", "The empty d shell of Ba is projected on for the shares, and not for the counts.", "The d shell of Ba is wide enough to take in part of the neighbours' states, so its weight in the filled states can be too high.", "These states are calculated without spin–orbit coupling, which would split Ba 5p and In 5p."], "caution": "The crystal's structure or ground state is in some doubt; see the notes after the results.", "values": {"filled_shells": {"Ba 5p": {"electrons_per_atom": 6.0, "centre_eV": -13.71, "lower_mark_eV": -14.0, "upper_mark_eV": -12.7}, "In 5s": {"electrons_per_atom": 1.1, "centre_eV": -5.91, "lower_mark_eV": -10.6, "upper_mark_eV": -2.5}, "In 5p": {"electrons_per_atom": 1.9, "centre_eV": null, "lower_mark_eV": null, "upper_mark_eV": -1.1}, "P 3p": {"electrons_per_atom": 4.2, "centre_eV": -2.62, "lower_mark_eV": -5.6, "upper_mark_eV": -1.1}}, "shares_within_0.3_eV_of_the_valence_band_top_percent": {"P 3p": 62, "In 5p": 21, "Ba 5d": 6, "In 5s": 6, "the rest": 5}, "shares_within_0.3_eV_of_the_conduction_band_bottom_percent": {"Ba 5d": 27, "In 5p": 21, "In 5s": 15, "P 3p": 14, "the rest": 22}, "shares_of_the_highest_filled_state_percent": {"P 3p": 66, "In 5p": 21, "Ba 5d": 4, "In 5s": 3, "the rest": 5}, "shares_of_the_lowest_empty_state_percent": {"In 5s": 23, "In 5p": 21, "Ba 5d": 17, "P 3p": 8, "the rest": 31}}, "structure": {"cell": {"a": 10.021, "b": 4.187, "c": 13.033, "beta": 95.29}, "sites": [["Ba", "2e", 0.0531, 0.25, 0.3441], ["Ba", "2e", 0.6603, 0.25, 0.9105], ["In", "2e", 0.0531, 0.25, 0.9044], ["In", "2e", 0.2729, 0.25, 0.7832], ["In", "2e", 0.4544, 0.25, 0.3367], ["In", "2e", 0.6876, 0.25, 0.4668], ["P", "2e", 0.1074, 0.25, 0.1057], ["P", "2e", 0.1755, 0.25, 0.5892], ["P", "2e", 0.5768, 0.25, 0.1627], ["P", "2e", 0.7033, 0.25, 0.6666]], "relaxed_in": "r²SCAN+rVV10", "starting_structure": "a measured one from the Crystallography Open Database"}, "ground_state": {"method": "r²SCAN+rVV10", "program": "our DFT code", "energy_above_hull_meV_per_atom": 0, "magnetic_order": "none"}, "notes_on_the_results": {"notes": ["Part of In 5p lies far down, among the s bands, which pull its lower mark down to −10.7 eV, and can pull its centre too, which comes out at −4.11 eV, so neither is given as a value.", "The highest energy at which Ba 5p holds most of the states is −13.34 eV, and the next band begins 1.70 eV above that.", "The remaining notes are on the crystal's structure and ground state.", "Learned potentials relaxed some other structures of this formula and put them higher, and DFT didn't calculate them, so one may still be lower.", "At its size, the gap in r²SCAN+rVV10 is typically 20 to 40% too narrow, by our tests, and can be under half the real one."]}, "run_times": {"this_property": ["Our DFT code, r²SCAN+rVV10 single point with density of states, 2 runs (20 atoms, 63 k-points, 390-point k-mesh for the density of states): 39 to 89 s each on 16 vCPUs (AMD EPYC).", "Of these, the runs added for the analysis of the shells used 24 vCPU-minutes.", "Of these, the runs added for the analysis of the band edges used 10 vCPU-minutes."]}}